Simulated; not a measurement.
{"formula": "Co3O2(BO3)", "space_group": "Pbam", "property": "refractive index and optical absorption", "method": {"name": "r²SCAN+U by independent particles, moved to HSE06's gap, without excitons, local fields, phonons or spin–orbit coupling", "program": "dft", "known_error": "We have no test on magnets, and in our tests on 54 other crystals with direct gaps over 1.2 eV, it missed the refractive index measured below the gap by 3% on average."}, "notes": ["In a magnet one shift for all transitions is crude, and those within an ion's own shell, which colour many such crystals, are missing.", "The onsets share the error of HSE06's gap. In our tests on 44 magnetic insulators of 3d metals, HSE06 missed the measured gap, mostly an edge of absorption, by 0.7 eV on average, and was usually too wide.", "The remaining notes are on the crystal's structure and ground state.", "In our tests on oxides, the gap in r²SCAN with a U missed measured ones by 0.5 eV on average, and was about as often too wide as too narrow.", "r²SCAN+U can choose the wrong magnetic order, or give one to a crystal that really has none."], "structure": {"cell": {"a": 9.318, "b": 12.009, "c": 2.962}, "sites": [["Co", "2a", 0, 0, 0], ["Co", "2d", 0, 0.5, 0.5], ["Co", "4g", 0.2428, 0.3878, 0], ["Co", "4h", 0.0029, 0.7762, 0.5], ["B", "4g", 0.235, 0.6394, 0], ["O", "4g", 0.1189, 0.1415, 0], ["O", "4g", 0.1586, 0.5403, 0], ["O", "4g", 0.1608, 0.7388, 0], ["O", "4h", 0.1165, 0.3585, 0.5], ["O", "4h", 0.1249, 0.9194, 0.5]], "relaxed_in": "r²SCAN+U (U = 2.3 eV on Co)", "starting_structure": "a measured one from the Crystallography Open Database"}, "values": {"refractive_index_at_long_wavelengths": 2.17, "electronic_permittivity": 4.69, "refractive_index_at_589_nm": 2.27, "refractive_index_at_589_nm_by_polarisation": {"along a": 2.32, "along b": 2.17, "along c": 2.33}, "birefringence_at_long_wavelengths": 0.104, "birefringence_at_589_nm": 0.153, "abbe_number": 13, "onset_of_direct_absorption_at_1_per_μm_eV": 3.17, "onset_above_band_gap_eV": 0.37, "onset_of_direct_absorption_at_10_per_μm_eV": 3.44, "direct_absorption_at_589_nm_per_μm": 0, "efficiency_of_an_ideal_solar_cell_0.5_μm_thick_by_direct_absorption_percent": 2.8}, "ground_state": {"method": "r²SCAN+U", "program": "dft", "energy_above_hull_meV_per_atom": 27, "magnetic_order": "ferrimagnetic"}, "notes_on_the_results": {"notes": ["Every transition is moved up by 1.13 eV, which makes the least direct gap 2.86 eV, as in HSE06. The band gap in HSE06 is 2.80 eV, and without a phonon or the flip of a spin nothing is absorbed between the two.", "The transition across r²SCAN+U's least direct gap, at Γ, is weak: its Kane energy 2|p|²/m is 0.01 eV, as a mean over polarisations (0.00 along a, 0.03 along b and 0.00 along c). The first transition at that point whose mean Kane energy is 1 eV or more lies 1.57 eV higher.", "Direct absorption that is under 1 per μm, but can still matter in a thick piece, begins at the least direct gap of 2.86 eV.", "Some polarisation reaches 1 per μm at 3.15 eV, and at 3.28 eV all of them do, a spread of 0.13 eV. By axis, it is first reached at 3.15 eV along a, 3.18 eV along b and 3.28 eV along c.", "Up to 10 eV, the mean ε₂, smoothed, has peaks of 4.1 at 4.0 eV, 3.5 at 7.1 eV and 3.1 at 8.5 eV.", "Sunlight (AM1.5G) offers 3.1 mA/cm² above the band gap of 2.80 eV, of which a film 500 nm thick on a mirror, with no reflection at its front, absorbs 1.2 by direct transitions. With only the radiative loss of a perfect absorber with that gap, a film's efficiency would be 2.8%."]}, "run_times": {"this_property": ["HSE06 single point with band energies (36 atoms, 24 k-points, bands at 7 k-points, spin-polarised): 3.5 min on 16 vCPUs (AMD EPYC).", "r²SCAN+U single point with independent-particle optics, 2 runs (36 atoms, 120 k-points, spin-polarised): 3.0 min (1 k-point for the optics, 107 empty bands) and 34 min (144 empty bands) on 16 vCPUs (AMD EPYC).", "Together these used 11 vCPU-hours."]}}